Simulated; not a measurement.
{"formula": "Ra2YCo3O7", "space_group": "P2/m", "property": "relaxed structure and formation energy", "method": {"name": "r²SCAN+U (U = 2.3 eV on Co)", "program": "dft", "known_error": "On oxides and halides with a U in our tests, it missed measured formation enthalpies by 0.03 eV per atom and volumes by 1% on average."}, "notes": ["DFT took every step of the relaxation. No distortion of lower symmetry was looked for, except any that an order of spins or orbitals brings, so the crystal may be unstable against one.", "The values with spin–orbit coupling rest on a further run, with no atom moved and the spins started along c. All the others leave it out.", "The hull is built from a list of measured and predicted phases of these elements, in the same method. Most of those were relaxed by a learned potential and then loosely by DFT, which in a few left the potential's cell as it was.", "The energies of the metals with a U, and of O₂, F₂ and Cl₂, each have a shift that is fitted to measured formation enthalpies.", "The states at the Fermi level are averaged over about 0.1 eV.", "A label such as Co1 counts that element's sites, in the structure's order.", "The formation energy is relative to bcc Ra, hcp Y (ferromagnetic in r²SCAN, unlike the real metal; the moments lower that metal by about 40 meV per Y atom), Co's fitted energy and O₂'s fitted energy.", "Our list of phases has no other structure of this formula, so none was compared.", "Nearly all the compounds of Ra from which the hull is built are copies of like elements' compounds, so a missing competing phase is likelier than usual.", "Radium has no stable isotope, so this crystal is radioactive.", "r²SCAN+U can choose the wrong magnetic order, or give one to a crystal that really has none.", "With a U, an order of the d orbitals can distort a crystal far more than it really does."], "caution": "Some of these results are doubtful; see the notes after them.", "values": {"formation_energy_eV_per_atom": -2.203, "energy_above_hull_meV_per_atom": 63, "band_gap_eV": 0.0, "states_at_fermi_level_per_eV_per_atom": 0.07, "unenhanced_sommerfeld_coefficient_mJ_per_K2_per_mol_of_atoms": 0.16, "density_g_per_cm3": 7.58, "volume_Å3_per_atom": 13.97, "magnetic_order": "ferrimagnetic", "kind_of_order_is_decided_in_this_method": false, "net_moment_μB_per_formula_unit": 2.45, "formation_energy_with_spin_orbit_eV_per_atom": -2.203, "band_gap_with_spin_orbit_eV": 0.0, "states_at_fermi_level_with_spin_orbit_per_eV_per_atom": 0.07, "dimensions_of_bonding": 3, "is_polar": false, "nearest_neighbours_Å": {"Co–O": 1.87, "Y–O": 2.42, "Ra–O": 2.8}, "neighbours": {"Ra": "10 O at 2.80 to 3.03 Å", "Y": "8 O (4 at 2.42 and 4 at 2.43 Å) [YO₈ cube]", "Co1": "4 O (2 at 1.87 and 2 at 1.98 Å) [CoO₄ square]", "Co2": "5 O at 2.00 to 2.18 Å [CoO₅ square pyramid]", "O1": "2 Co at 1.98 Å (180° apart) and 4 Ra at 2.89 Å", "O2 and O3": "2 Co at 2.00 to 2.02 Å (160° apart), 2 Y at 2.42 to 2.43 Å and 2 Ra at 3.02 to 3.03 Å", "O4": "2 Co at 1.87 and 2.18 Å (179° apart) and 4 Ra (2 at 2.80 and 2 at 2.82 Å)"}, "shortest_distances_of_other_pairs_Å": {"Y–Co": 3.3, "Ra–Co": 3.4, "Co–Co": 3.5, "Ra–Y": 3.69, "Ra–Ra": 3.94, "Y–Y": 3.94}, "lowest_mixture_of_other_formulas": [{"formula": "Ra6Y2Co4O15", "space_group": "P2/c", "share_of_atoms": 0.519, "formation_energy_eV_per_atom": -2.488, "structure_is_by_analogy": true}, {"formula": "CoO", "space_group": "P6_3mc", "share_of_atoms": 0.231, "formation_energy_eV_per_atom": -1.233, "structure_is_from": "the Materials Project"}, {"formula": "RaY2CoO5", "space_group": "Pnma", "share_of_atoms": 0.173, "formation_energy_eV_per_atom": -3.1, "structure_is_by_analogy": true}, {"formula": "RaCoO2", "space_group": "P3_121", "share_of_atoms": 0.077, "formation_energy_eV_per_atom": -1.986, "structure_is_by_analogy": true}], "energy_above_that_mixture_meV_per_atom": 63}, "structure": {"cell": {"a": 3.969, "b": 3.945, "c": 11.604, "beta": 90.42}, "sites": [["Ra", "2m", 0.0086, 0, 0.3178], ["Y", "1a", 0, 0, 0], ["Co", "1h", 0.5, 0.5, 0.5], ["Co", "2n", 0.4971, 0.5, 0.849], ["O", "1f", 0, 0.5, 0.5], ["O", "2m", 0.4974, 0, 0.8785], ["O", "2n", 0.0024, 0.5, 0.1207], ["O", "2n", 0.4949, 0.5, 0.6615]], "relaxed_in": "r²SCAN+U (U = 2.3 eV on Co)", "before_relaxation": {"source": "a guess, made by putting other elements into another crystal's structure, with its cell estimated from like compounds, by learned potentials and a fit to DFT's volumes", "space_group": "Pmmm", "cell": {"a": 3.883, "b": 3.957, "c": 11.519}, "sites": [["Ra", "2q", 0, 0, 0.3202], ["Y", "1a", 0, 0, 0], ["Co", "1h", 0.5, 0.5, 0.5], ["Co", "2t", 0.5, 0.5, 0.1507], ["O", "1d", 0.5, 0, 0.5], ["O", "2r", 0, 0.5, 0.1248], ["O", "2s", 0.5, 0, 0.125], ["O", "2t", 0.5, 0.5, 0.3385]]}}, "notes_on_the_results": {"notes": ["The crystal's structure is within 0.1 Å of space group Pmmm.", "The crystal's relaxation began in space group Pmmm with 13 atoms in the primitive cell, and didn't keep that symmetry.", "Through its 10 O, Ra shares faces with 4 Ra, 1 Y and 4 Co, edges with 1 Ra and 4 Co, and corners with 6 Ra and 4 Y. Through its 8 O, Y shares faces with 2 Ra, edges with 4 Y and 8 Co, and corners with 8 Ra. Through its 4 O, Co1 shares edges with 8 Ra, and corners with 4 Co (Co–O–Co 179 to 180°). Through its 5 O, Co2 shares faces with 4 Ra, edges with 4 Y, and corners with 5 Co (Co–O–Co 160 to 179°).", "The CoO in the mixture lies 4 meV per atom below its usual form, which is in space group Fm-3m (COD 1533087).", "The magnetic order is undecided, since the lowest states are too close to rank with confidence.", "Occupations of the d shells' natural orbitals, out of 1 for each spin, with U = 2.3 eV on Co: Co1, majority 1.00 × 3, 0.96, 0.82 and minority 0.99, 0.93, 0.31, 0.13, 0.10; Co2, majority 1.00 × 2, 0.99, 0.98, 0.93 and minority 0.99, 0.98, 0.19, 0.09, 0.07.", "The electrons with a U may settle in several states, and this is the lowest that a search found in this cell. The orbitals with a U have less symmetry than the starting structure, and the atoms were free to follow.", "The crystal comes out as a metal with its U, which suits insulators: a U favours moments, and an order of charges or orbitals that would open a gap can be missed."]}, "run_times": {"relaxation_and_ground_state": ["r²SCAN+U single point, 16 runs (13 atoms): from 57 s (32 k-points, spin-polarised, light settings) to 11 min (50 k-points, spin-polarised) on 4 vCPUs, summing to 56 min.", "r²SCAN+U single point, 17 runs (spin-polarised, light settings): from 35 s to 8.1 min (both of those: 26 atoms, 48 k-points) on 16 vCPUs, summing to 32 min.", "r²SCAN+U search for the lowest filling of the orbitals, 4 runs (13 atoms, spin-polarised, light settings): from 2.7 min to 17 min (both of those: 12 k-points) on 4 vCPUs (Intel Xeon), summing to 40 min.", "r²SCAN+U relaxation, 10 runs (spin-polarised): from 12 min (13 atoms, 560 k-points, 7 steps) to 30 min (26 atoms, 98 k-points, 12 steps) on 16 vCPUs, summing to 3.5 h.", "r²SCAN+U relaxation (13 atoms, 560 k-points, spin-polarised, 9 steps): 48 min on 32 vCPUs (Intel Xeon).", "r²SCAN+U relaxation, with its SCF unconverged (13 atoms, 560 k-points, spin-polarised, 2 steps): 22 min on 16 vCPUs (Intel Xeon).", "r²SCAN+U single point with band energies (13 atoms, 560 k-points, bands at 580 k-points, spin-polarised): 8.9 min on 16 vCPUs (Intel Xeon).", "r²SCAN+U single point with density of states (13 atoms, 96 k-points, 768-point k-mesh for the density of states, spin-polarised): 2.9 min on 16 vCPUs (Intel Xeon).", "r²SCAN+U+SOC single point with density of states (13 atoms, 96 k-points, 768-point k-mesh for the density of states): 25 min on 16 vCPUs (Intel Xeon).", "Together these used 112 vCPU-hours."]}}